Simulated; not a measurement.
{"formula": "Ti2RuZn", "space_group": "P4/mmm", "property": "electric field gradients and quadrupole couplings", "method": {"name": "r²SCAN", "program": "dft", "known_error": "In our tests on 74 crystals, 83 quadrupole couplings of various elements lay typically 10% from the measured ones, and within 25% four times in five, though small ones can be far off."}, "notes": ["The gradients are for atoms at rest. Vzz is the tensor's principal value of largest size. A coupling is the size of eQVzz/h, for the isotope's tabulated quadrupole moment Q (Stone, IAEA, INDC(NDS)-0833, 2021)."], "caution": "Some of these results are doubtful; see the notes after them.", "values": {"sites": {"Ti": {"Vzz_1e21_V_per_m2": -0.58, "asymmetry": 0.0, "isotope": "49Ti", "quadrupole_coupling_size_MHz": 3.48, "highest_NQR_line_MHz": 0.745}, "Ru": {"Vzz_1e21_V_per_m2": 0.86, "asymmetry": 0.0, "isotope": "101Ru", "quadrupole_coupling_size_MHz": 9.59, "highest_NQR_line_MHz": 2.88}, "Zn": {"Vzz_1e21_V_per_m2": 1.51, "asymmetry": 0.0, "Vzz_axis": "along c", "isotope": "67Zn", "quadrupole_coupling_size_MHz": 4.45, "highest_NQR_line_MHz": 1.33}}}, "structure": {"cell": {"a": 3.086, "c": 6.224}, "sites": [["Ti", "2g", 0, 0, 0.242], ["Ru", "1c", 0.5, 0.5, 0], ["Zn", "1d", 0.5, 0.5, 0.5]], "relaxed_in": "r²SCAN", "starting_structure": "a calculated one from the Alexandria database"}, "ground_state": {"method": "r²SCAN", "program": "dft", "energy_above_hull_meV_per_atom": 38, "magnetic_order": "none"}, "notes_on_the_results": {"notes": ["At Ti and Ru, a coarser mesh of k-points may change the gradient by up to a quarter, or by 0.04 × 10²¹ V/m² where it is small."]}, "run_times": {"this_property": ["r²SCAN single point with electric field gradients (4 atoms, 16,848 k-points): 16 s on 16 vCPUs (AMD EPYC).", "r²SCAN single point with electric field gradients (4 atoms, 6,498 k-points): 20 s on 4 vCPUs (AMD EPYC).", "Together these used 5.6 vCPU-minutes."]}}